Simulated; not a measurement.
{"formula": "BaAuSn2As", "space_group": "Cmcm", "property": "relaxed structure and formation energy", "method": {"name": "r²SCAN+rVV10", "program": "dft"}, "notes": ["A learned potential took the relaxation's first steps, and DFT finished it. No distortion of lower symmetry was looked for, except any that an order of spins or orbitals brings, so the crystal may be unstable against one.", "The values with spin–orbit coupling rest on a further run, with no atom moved. All the others leave it out.", "The hull is built from a list of measured and predicted phases of these elements, in the same method. Most of those were relaxed by a learned potential and then loosely by DFT, which in a few left the potential's cell as it was.", "In our tests the cohesive energies of 22 transition metals missed by 0.4 eV per atom on average, and a compound carries its elements' errors in proportion.", "The states at the Fermi level are averaged over about 0.1 eV.", "Our list of phases has no other structure of this formula, so none was compared."], "structure": {"cell": {"a": 4.558, "b": 14.913, "c": 8.349}, "sites": [["Ba", "4c", 0, 0.4343, 0.25], ["Au", "4c", 0, 0.7271, 0.25], ["Sn", "8f", 0, 0.1778, 0.0615], ["As", "4a", 0, 0, 0]], "relaxed_in": "r²SCAN+rVV10", "before_relaxation": {"source": "a calculated one from the Alexandria database", "space_group": "Cmcm", "cell": {"a": 4.64, "b": 15.086, "c": 8.515}, "sites": [["Ba", "4c", 0, 0.4363, 0.25], ["Au", "4c", 0, 0.7295, 0.25], ["Sn", "8f", 0, 0.1781, 0.0623], ["As", "4a", 0, 0, 0]]}}, "values": {"formation_energy_eV_per_atom": -0.563, "energy_above_hull_meV_per_atom": 101, "cohesive_energy_eV_per_atom": 3.77, "band_gap_eV": 0.0, "states_at_fermi_level_per_eV_per_atom": 0.29, "unenhanced_sommerfeld_coefficient_mJ_per_K2_per_mol_of_atoms": 0.68, "density_g_per_cm3": 7.57, "volume_Å3_per_atom": 28.37, "magnetic_order": "none", "formation_energy_with_spin_orbit_eV_per_atom": -0.564, "band_gap_with_spin_orbit_eV": 0.0, "states_at_fermi_level_with_spin_orbit_per_eV_per_atom": 0.29, "dimensions_of_bonding": 3, "is_polar": false, "nearest_neighbours_Å": {"Sn–As": 2.7, "Au–Sn": 2.87, "Ba–As": 3.24}, "neighbours": {"Ba": "4 As at 3.24 Å [BaAs₄, all to one side, with angles of 80, 89 and 145°]", "Au": "6 Sn (4 at 2.87 and 2 at 2.96 Å)", "Sn": "1 As at 2.70 Å, 3 Au (2 at 2.87 and 1 at 2.96 Å) and 3 Sn (1 at 3.15 and 2 at 3.30 Å)", "As": "2 Sn at 2.70 Å (180° apart) and 4 Ba at 3.24 Å [AsSn₂Ba₄ octahedron, angles 80 to 100°]"}, "shortest_distances_of_other_pairs_Å": {"Ba–Au": 3.84, "Ba–Sn": 3.84}, "lowest_mixture_of_other_formulas": [{"formula": "BaAu4Sn12", "space_group": "Im-3", "share_of_atoms": 0.486, "formation_energy_eV_per_atom": -0.254, "structure_is_from": "OQMD"}, {"formula": "BaAuAs", "space_group": "P6_3/mmc", "share_of_atoms": 0.257, "formation_energy_eV_per_atom": -1.08, "structure_is_from": "the Materials Project"}, {"formula": "Ba3Sn2As4", "space_group": "P2_1/c", "share_of_atoms": 0.257, "formation_energy_eV_per_atom": -1.022, "structure_is_from": "the Materials Project"}], "energy_above_that_mixture_meV_per_atom": 101}, "notes_on_the_results": {"notes": ["Through its 4 As, Ba shares edges with 4 Ba, and corners with 4 Ba (Ba–As–Ba 180°). That count leaves out Au and Sn.", "The formation energy is relative to bcc Ba, fcc Au, grey Sn and grey As.", "No moments survive from a start with parallel spins.", "Its electrons could fill whole bands, but these overlap the next by at least 1.25 eV."], "on_the_method": {"known_error": "On compounds with a large volume per atom in our tests, it missed measured formation enthalpies by 0.06 eV per atom and volumes by 1.7% on average. Its competing phases and elements may have used any of our builds. Put on one zero, their energies agreed within 0.13 meV per atom in nine of ten, but about one magnetic run in fifty ended in another state."}}, "run_times": {"relaxation_and_ground_state": ["The learned potential PET-MAD, first guess at the structure, which DFT may not use (10 atoms): 14 s on 4 vCPUs (AMD EPYC).", "r²SCAN+rVV10 single point, 2 runs (10 atoms): 16 s (144 k-points, light settings) and 17 s (45 k-points, spin-polarised) on 4 vCPUs (Intel Xeon).", "r²SCAN+rVV10 single point, 2 runs (10 atoms): 10 s (384 k-points) and 10 s (144 k-points, spin-polarised, light settings) on 16 vCPUs (AMD EPYC).", "r²SCAN+rVV10 relaxation, 2 runs (10 atoms): 15 s (144 k-points, 6 steps) and 22 s (384 k-points, 5 steps) on 16 vCPUs (AMD EPYC).", "r²SCAN+rVV10 single point with band energies (10 atoms, 162 k-points, bands at 166 k-points): 17 s on 16 vCPUs (AMD EPYC).", "r²SCAN+rVV10 single point with density of states (10 atoms, 80 k-points, 640-point k-mesh for the density of states): 13 s on 16 vCPUs (AMD EPYC).", "r²SCAN+rVV10+SOC single point with density of states (10 atoms, 80 k-points, 640-point k-mesh for the density of states): 45 s on 16 vCPUs (Intel Xeon).", "Together these used 38 vCPU-minutes."]}}